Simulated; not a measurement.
{"formula": "Zr3C2Sb", "space_group": "P6_3/mmc", "property": "Mössbauer parameters", "of": {"nucleus": "121Sb"}, "method": {"name": "r²SCAN", "program": "dft", "known_error": "In our tests its isomer shifts missed 16 measured ones by 0.5 mm/s on average, and its quadrupole couplings missed 83 measured ones of various elements, three of them Sb's, by 10% in the median."}, "notes": ["The parameters are for atoms at rest. Velocities are for the γ ray of 37.13 keV. The coupling is eQVzz, for the ground level's tabulated quadrupole moment Q of −543 mb (Stone, IAEA, INDC(NDS)-0833, 2021).", "The isomer shift is against InSb, from the density at the nucleus by a straight line that is fitted to the measured shifts of 16 sites. In our tests that line put InSb itself at +0.47 mm/s, and not at zero. How well it ranks similar crystals hasn't been tested.", "Spin–orbit coupling is left out, which can move the gradients at and beside Sb. In our tests it moved some heavy elements' by next to nothing, and Bi's in Bi₂Se₃ by over half."], "values": {"sites": {"Sb": {"isomer_shift_mm_per_s": 0.11, "quadrupole_coupling_mm_per_s": 10.07, "Vzz_1e21_V_per_m2": -23.0, "asymmetry": 0, "Vzz_axis": "along c"}}}, "structure": {"cell": {"a": 3.41, "c": 19.455}, "sites": [["Zr", "2a", 0, 0, 0], ["Zr", "4f", "1/3", "2/3", 0.1313], ["C", "4f", "1/3", "2/3", 0.5717], ["Sb", "2b", 0, 0, 0.25]], "relaxed_in": "r²SCAN", "starting_structure": "a calculated one from the Open Quantum Materials Database"}, "ground_state": {"method": "r²SCAN", "program": "dft", "energy_above_hull_meV_per_atom": 0, "magnetic_order": "none"}, "notes_on_the_results": {"notes": ["By Löwdin's projections, Sb's valence shell holds 1.60 s and 3.59 p electrons, of which the p orbital along the axis of Vzz holds 1.35 electrons, and the two across it 1.12 each on average. These counts move charge from anions to cations, so they compare only between sites with like neighbours, and to about 0.03 electron. In our tests such counts followed large changes of a gradient, but not always those of about 10%. In a few test crystals an s electron was worth about −19 mm/s of shift, and a p electron +1."]}, "run_times": {"this_property": ["r²SCAN single point with electric field gradients (12 atoms, 1,444 k-points): 11 s on 16 vCPUs (AMD EPYC).", "r²SCAN single point with electric field gradients (12 atoms, 675 k-points): 12 s on 4 vCPUs (AMD EPYC).", "r²SCAN single point (12 atoms, 675 k-points): 19 s on 4 vCPUs (AMD EPYC).", "Together these used 5.0 vCPU-minutes."]}}